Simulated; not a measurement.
{"formula": "Y3Co7Ni2", "space_group": "R-3m", "property": "magnetic ground state among collinear orders", "method": {"name": "r²SCAN", "program": "dft", "known_error": "On metals of V to Ni other than oxides and halides in our tests, it told rightly whether a magnet has a net moment or is an antiferromagnet in 82 of 96, made strong magnets' net moments 14% too large on average, and gave moments to 13 of 22 that have no magnetic order. Its competing phases and elements may have used any of our builds. Put on one zero, their energies agreed within 0.13 meV per atom in nine of ten, but about one magnetic run in fifty ended in another state."}, "notes": ["The moments are spins alone, and a site's is that within a sphere whose radius is about 0.4 of its atom's shortest bond.", "A label such as Y1 counts that element's sites, in the structure's order.", "Moments that are too large can reverse the polarisation's sign, as they do in iron.", "r²SCAN puts the magnetic metals Cr, Fe and Co too low in energy beside many of their compounds, so one that has been made can seem unstable, most of all where that element is among its competing phases.", "In our tests r²SCAN made most magnetic metals' net moments too large, a few by over half. A weak moment can be several times too large, and even a large one may not be real."], "caution": "Some of these results are doubtful; see the notes after them.", "values": {"magnetic_order": "ferromagnetic", "kind_of_order_is_decided_in_this_method": false, "net_moment_μB_per_formula_unit": 9.86, "magnetisation_T": 0.66, "site_moments_μB": {"Y1": -0.2, "Y2": -0.29, "Co1": 1.58, "Co2": 1.71, "Ni": 0.47}, "spin_polarisation_at_fermi_level_percent": -50, "list_of_orders": [{"order": "parallel spins", "energy_meV_per_magnetic_atom": 0}, {"order": "spins opposed in none of the Co2–Co2 pairs at 2.50 Å, none of the Co1–Co2 pairs at 2.54 Å and all of the Co2–Co2 pairs at 4.01 Å", "energy_meV_per_magnetic_atom": 14.8}, {"order": "spins opposed in none of the Co2–Co2 pairs at 2.50 Å, half of the Co1–Co2 pairs at 2.54 Å and all of the Co2–Co2 pairs at 4.01 Å", "energy_meV_per_magnetic_atom": 25}]}, "structure": {"cell": {"a": 4.929, "c": 24.78}, "sites": [["Y", "3a", 0, 0, 0], ["Y", "6c", 0, 0, 0.14], ["Co", "3b", 0, 0, 0.5], ["Co", "18h", 0.1692, 0.8308, 0.2524], ["Ni", "6c", 0, 0, 0.3316]], "relaxed_in": "r²SCAN", "starting_structure": "a calculated one from the Open Quantum Materials Database"}, "ground_state": {"method": "r²SCAN", "program": "dft", "energy_above_hull_meV_per_atom": 53}, "notes_on_the_results": {"notes": ["By their coarse meshes of k-points, the list's energies can be several meV off.", "The polarisation is averaged over about 0.1 eV, and is negative since it favours the minority spin.", "The magnetic order is undecided, since the lowest states are too close to rank with confidence. One of them has opposed spins and no net moment, and the values are for another. The opposed moments on Y are too small to count in the order's name, and over 0.5 μB they would make it ferrimagnetic.", "This is the lowest state found from 15 collinear starts. The list's distances and energies, per Co, are from rougher runs with fewer k-points, on the structure relaxed from parallel spins. With the two compared states relaxed and with the full k-points, the best other state lies 0.9 meV per Co higher. The list leaves out further states, from +35 up.", "The best other state, which lay at +14.8 meV per Co in the rougher runs, has relaxed into a structure that differs from the ground state's by a strain of up to 2.6% and shifts of up to 0.05 Å. A start with parallel spins that is relaxed from there reaches no clearly lower form."]}}